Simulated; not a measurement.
{"formula": "C15H10AgN5O4", "space_group": "P2_1", "property": "effective masses", "method": {"name": "r²SCAN+rVV10 without spin–orbit coupling or phonons, as the bare bands' conductivity masses, averaged over each edge's carriers at 300 K", "program": "The DFT code and BoltzTraP2 26.3.1"}, "notes": ["The layers lie in the ab plane.", "A carrier's mass is the harmonic mean over directions.", "The distance to the next band is the least at one k-point, among the states within 0.1 eV of the edge.", "Values are capped at 50 mₑ. A heavier mass is only rough, and the interpolation's noise can make it far too light.", "Coordinates of k are in the reciprocal axes of the conventional cell.", "The remaining notes are on the crystal's structure and ground state.", "r²SCAN+rVV10 puts Cu's and Ag's filled d levels too high, so such a compound's gap is typically 0.6 to 1.1 eV too narrow, and can close."], "caution": "Some of these results are doubtful; see the notes after them.", "structure": {"cell": {"a": 3.624, "b": 11.996, "c": 16.718, "beta": 90.44}, "sites": [["Ag", "2a", 0.0961, 0.0052, 0.2356], ["C", "2a", 0.0532, 0.8131, 0.4241], ["C", "2a", 0.1113, 0.8579, 0.4994], ["C", "2a", 0.1315, 0.5025, 0.082], ["C", "2a", 0.1542, 0.7027, 0.4068], ["C", "2a", 0.1791, 0.5632, 0.2975], ["C", "2a", 0.1844, 0.4764, 0.1633], ["C", "2a", 0.2239, 0.4276, 0.0225], ["C", "2a", 0.2695, 0.7952, 0.5603], ["C", "2a", 0.3214, 0.6387, 0.4667], ["C", "2a", 0.3347, 0.3733, 0.1839], ["C", "2a", 0.3767, 0.3249, 0.0416], ["C", "2a", 0.3734, 0.6857, 0.5426], ["C", "2a", 0.4098, 0.696, 0.856], ["C", "2a", 0.4311, 0.2995, 0.1224], ["C", "2a", 0.4634, 0.1199, 0.3964], ["O", "2a", 0.3086, 0.8736, 0.1408], ["O", "2a", 0.345, 0.3336, 0.7562], ["O", "2a", 0.3431, 0.4898, 0.3343], ["O", "2a", 0.3743, 0.2209, 0.8582], ["N", "2a", 0.0778, 0.6641, 0.3303], ["N", "2a", 0.0785, 0.5567, 0.2183], ["N", "2a", 0.2843, 0.6109, 0.8374], ["N", "2a", 0.3332, 0.0667, 0.3459], ["N", "2a", 0.4701, 0.3089, 0.8251], ["H", "2a", 0.016, 0.5831, 0.0665], ["H", "2a", 0.0291, 0.943, 0.5115], ["H", "2a", 0.0576, 0.2199, 0.7056], ["H", "2a", 0.0577, 0.1232, 0.806], ["H", "2a", 0.0758, 0.3632, 0.6223], ["H", "2a", 0.1793, 0.4496, 0.9604], ["H", "2a", 0.3161, 0.8307, 0.619], ["H", "2a", 0.3787, 0.3516, 0.2458], ["H", "2a", 0.4114, 0.5549, 0.454], ["H", "2a", 0.4558, 0.2669, -0.0048]], "relaxed_in": "r²SCAN+rVV10", "starting_structure": "a measured one from the Crystallography Open Database"}, "values": {"electron_mass_mₑ": 7.1, "electron_masses_by_direction_mₑ": {"along a": 3.5, "along b": 7.4, "along c": "over 50"}, "electron_mass_within_layers_mₑ": 4.8, "electron_density_of_states_mass_mₑ": 6.5, "effective_density_of_conduction_states_at_300_K_per_cm3": 4.2e+20, "conduction_bottom_at": "zone-boundary point k = (0.5, 0.5, 0)", "distance_to_the_next_conduction_band_eV": 0.0, "hole_mass_mₑ": 6.3, "hole_masses_by_direction_mₑ": {"along a": 2.1, "along c": "over 50", "along b": "over 50"}, "hole_mass_within_layers_mₑ": 4.2, "hole_density_of_states_mass_mₑ": 8.5, "effective_density_of_valence_states_at_300_K_per_cm3": 6.2e+20, "valence_top_at": "zone-boundary point k = (0, 0.5, 0)", "distance_to_the_next_valence_band_eV": 0.0}, "ground_state": {"method": "r²SCAN+rVV10", "program": "dft", "energy_above_hull_meV_per_atom": 354, "magnetic_order": "none"}, "notes_on_the_results": {"notes": ["Electrons, whose edge lies at the zone-boundary point k = (0.5, 0.5, 0): 3.52 mₑ along a, 7.42 along b and 220 along c, with a harmonic mean of 7.08. Within the layers the mass runs from 3.52 mₑ along a to 7.42 along b, with a harmonic mean of 4.77. Their density-of-states mass, with all bands and valleys, is 6.51 mₑ. Two bands meet at the edge, to within 5 meV.", "Holes, whose edge lies at the zone-boundary point k = (0, 0.5, 0): 2.12 mₑ along a, 1700 along c and 2100 along b, with a harmonic mean of 6.35. Within the layers the mass runs from 2.12 mₑ along a to 2100 along b, with a harmonic mean of 4.24, or 4.07 with the heavier counted as 50. Their density-of-states mass, with all bands and valleys, is 8.52 mₑ. Two bands meet at the edge, to within 5 meV."], "on_the_method": {"known_error": "We have no test on bands as narrow as its electrons' and holes', whose masses depend strongly on the functional, and whose real carriers often hop as small polarons."}}, "run_times": {"this_property": ["r²SCAN+rVV10 single point with band energies, 6 runs (70 atoms, 16 k-points): from 15 s (bands at 2 k-points) to 5.2 min (bands at 320 k-points) on 16 vCPUs (AMD EPYC), summing to 13 min.", "BoltzTraP2, band interpolation and Boltzmann transport (70 atoms, 8 bands, 222 irreducible k-points): 4 s on 4 vCPUs (AMD EPYC).", "Together these used 3.4 vCPU-hours."]}}